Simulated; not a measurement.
{"formula": "Ta2W2O11", "space_group": "C2", "property": "elastic stiffness", "method": {"name": "r²SCAN, from the stresses under small strains with the atoms relaxed, at 0 K", "program": "dft", "known_error": "In our tests of r²SCAN on semiconductors and insulators without moments, the bulk modulus was typically 6% from the measured one (167 crystals), and the shear modulus 4%, mostly too high (57)."}, "notes": ["The values leave out spin–orbit coupling.", "The remaining notes are on the crystal's structure and ground state.", "The gap in r²SCAN is typically 20 to 30% too narrow, by our tests.", "With spin–orbit coupling a gap in r²SCAN is usually too narrow, so it needn't be nearer the real one than the gap without."], "caution": "Some of these results are doubtful; see the notes after them.", "structure": {"cell": {"a": 12.588, "b": 7.232, "c": 13.861, "beta": 114.86}, "sites": [["Ta", "4c", 0.2332, 0, 0.2717], ["Ta", "4c", 0.2492, 0.3315, 0.9613], ["W", "2a", 0, 0.1079, 0], ["W", "2b", 0, 0.5818, 0.5], ["W", "4c", 0.2296, 0.2729, 0.4878], ["O", "4c", 0.0904, 0.3635, 0.4727], ["O", "4c", 0.095, 0.2693, 0.9717], ["O", "4c", 0.0976, 0.7361, 0.4765], ["O", "4c", 0.0937, 0.9031, 0.98], ["O", "4c", 0.1058, 0.0885, 0.1491], ["O", "4c", 0.1054, 0.5605, 0.646], ["O", "4c", 0.1995, 0.8343, 0.3528], ["O", "4c", 0.2021, 0.2155, 0.3522], ["O", "4c", 0.2136, 0.5807, 0.9925], ["O", "4c", 0.2201, 0.3408, 0.8185], ["O", "4c", 0.222, 0.0346, 0.5246]], "relaxed_in": "r²SCAN", "starting_structure": "a calculated one from the Alexandria database"}, "values": {"bulk_modulus_GPa": null, "shear_modulus_GPa": null, "young_modulus_GPa": null, "poisson_ratio": null, "elastically_stable": null, "elastic_constants_GPa": null, "density_g_per_cm3": 5.25}, "ground_state": {"method": "r²SCAN", "program": "dft", "energy_above_hull_meV_per_atom": 111, "magnetic_order": "none"}, "notes_on_the_results": {"notes": ["A strain of about 1% moves atoms by up to 0.51 Å, too far for the stresses to be taken as linear in it, so there are no reliable elastic constants. The crystal is very soft along that motion, or unstable. Atoms of the site O9, counting that element's sites in the structure's order, move furthest, one of them roughly along [1−11], under the strain ε₂ = −1%, ε₄ = +1.5% (x along a and y in the plane of a and b).", "A linear fit to the stresses all the same gives, in GPa, C₁₁ = 160, C₁₂ = 49.1, C₁₃ = 33.0, C₂₂ = 128, C₂₃ = 32.7, C₃₃ = 141, C₄₄ = −21.6, C₅₅ = 36.3, C₆₆ = 15.9, C₁₅ = 6.0, C₂₅ = −12.3, C₃₅ = 5.3, C₄₆ = −43.2 (atoms relaxed under strains of about 1%, x along a and y in the plane of a and b). By those the crystal would be mechanically unstable, but such a fit can't show that it is. These numbers may be far off, and don't count as results.", "The remaining notes are on the crystal's structure and ground state.", "Another structure of this formula, one from OQMD in space group R-3m, lies 77 meV per atom below the crystal."]}, "run_times": {"this_property": ["r²SCAN relaxation in a fixed cell for the elastic constants, 8 runs (30 atoms, 32 k-points): from 35 s (8 steps) to 1.9 min (9 steps) on 16 vCPUs (AMD EPYC), summing to 9.1 min."]}}